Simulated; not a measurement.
{"formula": "C7H13N3O3", "space_group": "P2_1", "property": "refractive index and optical absorption", "method": {"name": "r²SCAN+rVV10 by independent particles, moved to HSE06's gap, without excitons, local fields, phonons or spin–orbit coupling", "program": "dft", "known_error": "In our tests on three crystals of molecules or rare-gas atoms the refractive index was 6 to 9% too high, partly because their relaxed cells are denser than the measured ones."}, "notes": ["The onsets rest on HSE06's gap, which is too narrow in such crystals, and leave out excitons, which lower a real edge and so take back much of that error, or reverse it. In our two tests, that gap lay 0.3 and 0.4 eV above the measured edge of absorption.", "The remaining notes are on the crystal's structure and ground state.", "In a crystal of molecules, the gap in r²SCAN+rVV10 was typically 35 to 45% narrower than by G₀W₀ in our tests."], "structure": {"cell": {"a": 7.97, "b": 5.016, "c": 10.943, "beta": 96.65}, "sites": [["C", "2a", 0.0437, 0, 0.1448], ["C", "2a", 0.1148, 0.5505, 0.7929], ["C", "2a", 0.2453, 0.1248, 0.5347], ["C", "2a", 0.2497, 0.3483, 0.629], ["C", "2a", 0.2723, 0.4034, 0.36], ["C", "2a", 0.2722, 0.5246, 0.8868], ["C", "2a", 0.3671, 0.4785, 0.2544], ["H", "2a", 0.0378, 0.8027, 0.1024], ["H", "2a", 0.0173, 0.2347, 0.6741], ["H", "2a", 0.0585, 0.1488, 0.0744], ["H", "2a", 0.1143, 0.0693, 0.5051], ["H", "2a", 0.1553, 0.0056, 0.2126], ["H", "2a", 0.1113, 0.7525, 0.7543], ["H", "2a", 0.2793, 0.4878, 0.1704], ["H", "2a", 0.3079, -0.0501, 0.5789], ["H", "2a", 0.2935, 0.9331, 0.9057], ["H", "2a", 0.4203, 0.6781, 0.2707], ["H", "2a", 0.4403, 0.1041, 0.4144], ["H", "2a", 0.4426, 0.7484, 0.9964], ["H", "2a", 0.4683, 0.3392, 0.2418], ["O", "2a", 0.1429, 0.5231, 0.3823], ["O", "2a", 0.331, 0.3022, 0.9171], ["O", "2a", 0.3693, 0.5063, 0.647], ["N", "2a", 0.1197, 0.357, 0.6955], ["N", "2a", 0.3319, 0.1992, 0.4312], ["N", "2a", 0.3335, 0.7505, 0.9373]], "relaxed_in": "r²SCAN+rVV10", "starting_structure": "a measured one from the Crystallography Open Database"}, "values": {"refractive_index_at_long_wavelengths": 1.6, "electronic_permittivity": 2.57, "refractive_index_at_589_nm": 1.62, "refractive_index_at_589_nm_by_polarisation": {"at 18° from c": 1.57, "at 12° from a": 1.63, "along b": 1.65}, "birefringence_at_long_wavelengths": 0.072, "birefringence_at_589_nm": 0.078, "abbe_number": 53, "onset_of_direct_absorption_at_1_per_μm_eV": 6.55, "onset_above_band_gap_eV": 0.23, "onset_of_direct_absorption_at_10_per_μm_eV": 6.69, "direct_absorption_at_589_nm_per_μm": 0, "efficiency_of_an_ideal_solar_cell_0.5_μm_thick_by_direct_absorption_percent": 0.0}, "ground_state": {"method": "r²SCAN+rVV10", "program": "dft", "energy_above_hull_meV_per_atom": 102, "magnetic_order": "none"}, "notes_on_the_results": {"notes": ["Every transition is moved up by 1.24 eV, which makes the least direct gap 6.34 eV, as in HSE06. The band gap in HSE06 is 6.32 eV, and without phonons nothing is absorbed between the two.", "The transition across r²SCAN+rVV10's least direct gap, at Γ, is weak: its Kane energy 2|p|²/m is 0.12 eV, as a mean over polarisations. The first transition at that point whose mean Kane energy is 1 eV or more lies 0.55 eV higher.", "Some polarisation reaches 1 per μm at 6.37 eV, and at 6.62 eV all of them do, a spread of 0.25 eV. The first polarisation lies at 27° from c and the last at 34° from c, 61° apart.", "Up to 13 eV, the mean ε₂, smoothed by 0.1 eV, has peaks of 2.8 at 7.4 eV and 2.0 at 9.9 eV.", "The remaining notes are on the crystal's structure and ground state.", "Its volume ends 6% smaller than in the measured structure from which it began. The calculation leaves out thermal and zero-point expansion."]}, "run_times": {"this_property": ["HSE06 single point with band energies (52 atoms, 18 k-points, bands at 6 k-points): 40 s on 16 vCPUs (Intel Xeon).", "r²SCAN+rVV10 single point with independent-particle optics (52 atoms, 48 k-points, 24-point k-mesh for the optics, 188 bands, k·p interpolation between the k-points): 55 s on 16 vCPUs (Intel Xeon).", "r²SCAN+rVV10 single point with independent-particle optics (52 atoms, 48 k-points, 1 k-point for the optics, 80 empty bands): 56 s on 16 vCPUs (Intel Xeon).", "Together these used 40 vCPU-minutes."]}}